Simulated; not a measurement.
{"formula": "USn2F8", "space_group": "C2/m", "property": "Mössbauer parameters", "of": {"nucleus": "119Sn"}, "method": {"name": "r²SCAN+rVV10", "program": "dft", "known_error": "In our tests its isomer shifts missed 27 measured ones by 0.12 mm/s on average, and its splittings were typically a quarter off, and too large for tin(II)."}, "notes": ["The parameters are for atoms at rest. Velocities are for the γ ray of 23.87 keV. The splitting has the sign of eQVzz, for the excited level's tabulated quadrupole moment Q of −132 mb (Stone, IAEA, INDC(NDS)-0833, 2021).", "The hyperfine field rests on the calculated magnetic order, leaves out its orbital and dipolar parts, and isn't given as a value. At Sb in Pd₂MnSb it was 15% too large (Phys. Rev. C 13, OSTI 7362589).", "The isomer shift is against CaSnO₃ or SnO₂, from the density at the nucleus by a straight line that is fitted to the measured shifts of 27 sites. How well it ranks similar crystals hasn't been tested.", "Spin–orbit coupling is left out, which can move the gradients at and beside U and Sn. In our tests it moved some heavy elements' by next to nothing, and Bi's in Bi₂Se₃ by over half.", "The gradients are those of the magnetic state, whose order, uneven filling of the orbitals or slight distortion can give a site a gradient or an asymmetry that the structure's symmetry forbids.", "The remaining notes are on the crystal's structure and ground state.", "A partly filled 5f shell has several states in r²SCAN, and a calculation can end in one that is up to 0.1 eV per atom above the lowest, with another gap and another ranking of the magnetic orders. In our tests against measurement, r²SCAN bound uranium's fluorides and chlorides too strongly, by 0.06 to 0.24 eV per atom, and most at its highest valences.", "The ground state's moments on uranium are the spins alone, without the orbital moments that spin–orbit coupling brings. The real moments on uranium, and their order, may be quite different, or they may vanish.", "r²SCAN puts the filled 5f levels of uranium too high and the empty ones too low, so the real gap may be much wider than r²SCAN's, as it was by 1.5 to 2 eV in our tests of three dioxides.", "With spin–orbit coupling a gap in r²SCAN+rVV10 is usually too narrow, so it needn't be nearer the real one than the gap without.", "r²SCAN+rVV10 can choose the wrong magnetic order, or give one to a crystal that really has none."], "caution": "The crystal's structure or ground state is in some doubt; see the notes after the results.", "values": {"sites": {"Sn": {"isomer_shift_mm_per_s": 4.3, "quadrupole_splitting_mm_per_s": 1.56, "Vzz_1e21_V_per_m2": -18.5, "asymmetry": 0.34, "Vzz_axis": "towards a neighbouring F", "contact_hyperfine_field_T": null}}}, "structure": {"cell": {"a": 14.686, "b": 4.063, "c": 5.745, "beta": 113.03}, "sites": [["U", "2a", 0, 0, 0], ["Sn", "4i", 0.3239, 0, 0.3533], ["F", "4i", 0.0983, 0, 0.4226], ["F", "4i", 0.1406, 0, 0.963], ["F", "4i", 0.2883, 0, 0.6773], ["F", "4i", 0.5028, 0, 0.7883]], "relaxed_in": "r²SCAN+rVV10", "starting_structure": "a calculated one from the Alexandria database"}, "ground_state": {"method": "r²SCAN+rVV10", "program": "dft", "energy_above_hull_meV_per_atom": 23, "magnetic_order": "ferromagnetic", "kind_of_order_is_decided_in_this_method": false}, "notes_on_the_results": {"notes": ["At Sn the calculation gives a contact hyperfine field of −3.0 T, counted as positive along the crystal's net spin moment.", "By Löwdin's projections, Sn's valence shell holds 1.86 s and 0.95 p electrons, of which the p orbital along the axis of Vzz holds 0.39 electrons, and the two across it 0.28 each on average. These counts move charge from anions to cations, so they compare only between sites with like neighbours, and to about 0.03 electron. In our tests an imbalance of under 0.2 electron followed the gradient poorly. In a few test crystals an s electron was worth about +3.6 mm/s of shift, and a p electron −0.4.", "The remaining notes are on the crystal's structure and ground state.", "Started from a learned potential's guess instead, DFT relaxes the crystal into another form, with space group P-1 and 14.71 Å³ per atom, which is 8 meV per atom lower, and which the energy above the hull doesn't count.", "The magnetic order is undecided, since the lowest states are too close to rank with confidence."]}, "run_times": {"this_property": ["r²SCAN+rVV10 single point with electric field gradients (11 atoms, 288 k-points, spin-polarised): 23 s on 16 vCPUs (Intel Xeon).", "r²SCAN+rVV10 single point (11 atoms, 288 k-points, spin-polarised): 28 s on 16 vCPUs (Intel Xeon).", "Together these used 14 vCPU-minutes."]}}